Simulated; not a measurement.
{"series": "Capture at the (+3/+2) level of v_O in bixbyite In₂O₃, alone and with a neighbouring defect", "what_changes": "the neighbour", "about": "These values are gathered from the members' own records, and the series may have further members that aren't given here. A pair of members is compared in the methods that have both. The methods disagree on it if two put it in opposite orders, each by more than any stated margin, and it's otherwise too close to tell if one is within that margin. Signs are counted likewise. A percentage is null where the mean size is within the margin. Agreement between methods doesn't show that they're right.", "quantities": [{"quantity": "the level above the valence band, in eV", "methods_and_checks": ["DFT, in supercells of 120 to 224 sites, with the screened hybrid HSE06, r²SCAN with 1/ε∞ of exact exchange (DD-r²SCAN), the middle-range hybrid HISS and plain r²SCAN. Each has its own band edges and its own curves, along the line between the two charges' minima. A small v is a vacancy. HSE06's levels passed their lab check, missing 55 measured ones, mostly in Si, Ge and GaN, by 0.13 eV on average (10% of the gap), while HISS's and r²SCAN's failed it. HSE06's differences within a host missed by 0.14 eV, nearly their own mean size, its only three in oxides were about 0.4 eV too shallow, and no gate oxide or silicon nitride was checked."], "members": [{"member": "v_In–v_O", "note": "It lies on site 2 of In's 2 kinds (6 O at a mean 2.19 Å in the crystal). Its own record has further notes. It's outside the gap in r²SCAN."}, {"member": "v_O–v_O", "note": "+3 is never the stable charge. Its own record has further notes.", "HSE06": 1.26, "DD-r²SCAN": 1.8, "HISS": 1.86}, {"member": "v_O–H_i", "note": "+2 is never the stable charge. Its own record has further notes.", "HSE06": 2.27, "DD-r²SCAN": 2.79, "HISS": 2.97, "r²SCAN": 1.43}, {"member": "F_O–v_O", "note": "Its own record has further notes.", "HSE06": 2.16, "DD-r²SCAN": 2.66, "HISS": 2.84, "r²SCAN": 1.32}, {"member": "Zr_In–v_O", "note": "It lies on site 2 of In's 2 kinds (6 O at a mean 2.19 Å in the crystal). Its own record has further notes.", "HSE06": 2.33, "DD-r²SCAN": 2.82, "HISS": 2.99, "r²SCAN": 1.48}, {"member": "Sn_In–v_O", "note": "It lies on site 2 of In's 2 kinds (6 O at a mean 2.19 Å in the crystal). +2 is never the stable charge. Its own record has further notes.", "HSE06": 2.2, "DD-r²SCAN": 2.72, "HISS": 2.91, "r²SCAN": 1.36}, {"member": "Hf_In–v_O", "note": "It lies on site 2 of In's 2 kinds (6 O at a mean 2.19 Å in the crystal). Its own record has further notes.", "HSE06": 2.32, "DD-r²SCAN": 2.83, "HISS": 2.99, "r²SCAN": 1.49}]}, {"quantity": "the mean of the two charges' relaxation energies, in eV", "methods_and_checks": ["DFT, in supercells of 120 to 224 sites, with the screened hybrid HSE06, r²SCAN with 1/ε∞ of exact exchange (DD-r²SCAN), the middle-range hybrid HISS and plain r²SCAN. Each has its own band edges and its own curves, along the line between the two charges' minima. A small v is a vacancy. These missed their lab check: 20 in HSE06, mostly in GaN, were too large by 0.17 eV on average (53% of their mean), as an offset and not a factor, though changes within a host were good to 28%."], "members": [{"member": "v_In–v_O", "note": "It lies on site 2 of In's 2 kinds (6 O at a mean 2.19 Å in the crystal). Its own record has further notes. r²SCAN's rests on an extended curve.", "HSE06": 0.99, "DD-r²SCAN": 1.11, "HISS": 1.22}, {"member": "v_O–v_O", "note": "+3 is never the stable charge. Its own record has further notes.", "HSE06": 0.66, "DD-r²SCAN": 0.72, "HISS": 0.78}, {"member": "v_O–H_i", "note": "+2 is never the stable charge. Its own record has further notes. HSE06's, DD-r²SCAN's, HISS's and r²SCAN's rest on an extended curve."}, {"member": "F_O–v_O", "note": "Its own record has further notes. HSE06's, DD-r²SCAN's, HISS's and r²SCAN's rest on an extended curve.", "DD-r²SCAN": 0.72, "HISS": 0.78, "r²SCAN": 0.48}, {"member": "Zr_In–v_O", "note": "It lies on site 2 of In's 2 kinds (6 O at a mean 2.19 Å in the crystal). Its own record has further notes. HSE06's, DD-r²SCAN's, HISS's and r²SCAN's rest on an extended curve."}, {"member": "Sn_In–v_O", "note": "It lies on site 2 of In's 2 kinds (6 O at a mean 2.19 Å in the crystal). +2 is never the stable charge. Its own record has further notes. HSE06's, DD-r²SCAN's, HISS's and r²SCAN's rest on an extended curve.", "HISS": 0.7, "r²SCAN": 0.41}, {"member": "Hf_In–v_O", "note": "It lies on site 2 of In's 2 kinds (6 O at a mean 2.19 Å in the crystal). Its own record has further notes. HSE06's, DD-r²SCAN's, HISS's and r²SCAN's rest on an extended curve."}]}, {"quantity": "the classical barrier to capturing an electron, in eV, where the level is in the gap and the curves give one under 2.5", "methods_and_checks": ["DFT, in supercells of 120 to 224 sites, with the screened hybrid HSE06, r²SCAN with 1/ε∞ of exact exchange (DD-r²SCAN), the middle-range hybrid HISS and plain r²SCAN. Each has its own band edges and its own curves, along the line between the two charges' minima. A small v is a vacancy. These missed their lab check: half of 16 in HSE06 were 0.12 to 2.3 eV where the measured activation energy is under 0.09, so a high one doesn't show that the real capture is slow."], "members": [{"member": "v_In–v_O", "note": "It lies on site 2 of In's 2 kinds (6 O at a mean 2.19 Å in the crystal). Its own record has further notes. HSE06's rests on an extended curve."}, {"member": "v_O–v_O", "note": "+3 is never the stable charge. Its own record has further notes. HSE06's, DD-r²SCAN's, HISS's and r²SCAN's rest on an extended curve."}, {"member": "v_O–H_i", "note": "+2 is never the stable charge. Its own record has further notes. HSE06's, DD-r²SCAN's, HISS's and r²SCAN's rest on an extended curve.", "HSE06": 0.0, "DD-r²SCAN": 0.03, "HISS": 0.0, "r²SCAN": 0.0}, {"member": "F_O–v_O", "note": "Its own record has further notes. HSE06's, DD-r²SCAN's, HISS's and r²SCAN's rest on an extended curve.", "HSE06": 0.0, "DD-r²SCAN": 0.02, "HISS": 0.0, "r²SCAN": 0.0}, {"member": "Zr_In–v_O", "note": "It lies on site 2 of In's 2 kinds (6 O at a mean 2.19 Å in the crystal). Its own record has further notes. HSE06's, DD-r²SCAN's, HISS's and r²SCAN's rest on an extended curve.", "HSE06": 0.04, "DD-r²SCAN": 0.0, "HISS": 0.03, "r²SCAN": 0.04}, {"member": "Sn_In–v_O", "note": "It lies on site 2 of In's 2 kinds (6 O at a mean 2.19 Å in the crystal). +2 is never the stable charge. Its own record has further notes. HSE06's, DD-r²SCAN's, HISS's and r²SCAN's rest on an extended curve.", "HSE06": 0.0, "DD-r²SCAN": 0.03, "HISS": 0.0, "r²SCAN": 0.0}, {"member": "Hf_In–v_O", "note": "It lies on site 2 of In's 2 kinds (6 O at a mean 2.19 Å in the crystal). Its own record has further notes. HSE06's, DD-r²SCAN's, HISS's and r²SCAN's rest on an extended curve.", "HSE06": 0.03, "DD-r²SCAN": 0.0, "HISS": 0.03, "r²SCAN": 0.04}]}, {"quantity": "the classical barrier to capturing a hole, in eV, where the level is in the gap and the curves give one under 2.5", "methods_and_checks": ["DFT, in supercells of 120 to 224 sites, with the screened hybrid HSE06, r²SCAN with 1/ε∞ of exact exchange (DD-r²SCAN), the middle-range hybrid HISS and plain r²SCAN. Each has its own band edges and its own curves, along the line between the two charges' minima. A small v is a vacancy. These missed their lab check: half of 16 in HSE06 were 0.12 to 2.3 eV where the measured activation energy is under 0.09, so a high one doesn't show that the real capture is slow."], "members": [{"member": "v_In–v_O", "note": "It lies on site 2 of In's 2 kinds (6 O at a mean 2.19 Å in the crystal). Its own record has further notes.", "DD-r²SCAN": 0.01, "HISS": 0.02}, {"member": "v_O–v_O", "note": "+3 is never the stable charge. Its own record has further notes.", "r²SCAN": 0.0}, {"member": "v_O–H_i", "note": "+2 is never the stable charge. Its own record has further notes."}, {"member": "F_O–v_O", "note": "Its own record has further notes."}, {"member": "Zr_In–v_O", "note": "It lies on site 2 of In's 2 kinds (6 O at a mean 2.19 Å in the crystal). Its own record has further notes."}, {"member": "Sn_In–v_O", "note": "It lies on site 2 of In's 2 kinds (6 O at a mean 2.19 Å in the crystal). +2 is never the stable charge. Its own record has further notes."}, {"member": "Hf_In–v_O", "note": "It lies on site 2 of In's 2 kinds (6 O at a mean 2.19 Å in the crystal). Its own record has further notes."}]}]}